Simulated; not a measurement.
{"formula": "CaH2", "space_group": "P6_3/mmc", "property": "band gap under pressure", "method": {"name": "r²SCAN, from cells of slightly less and more volume with the shape and atoms relaxed, at 0 K", "program": "dft", "known_error": "In our tests of r²SCAN on nine mostly stiff crystals without moments, the gap's dE/d ln V was on average 1.0 eV from the measured one and its dE/dP 7 meV per GPa, though a soft crystal's error per GPa can be many times that."}, "notes": ["The remaining notes are on the crystal's structure and ground state.", "A real form can lie above another if it is made at high pressure or temperature. DFT can also misrank two forms, as r²SCAN puts rutile above anatase, and hcp Co above bcc.", "The gap in r²SCAN is typically 20 to 30% too narrow, by our tests."], "caution": "Some of these results are doubtful; see the notes after them.", "values": {"gap_slope_with_pressure_meV_per_GPa": 6.5, "gap_slope_with_log_volume_eV": -0.31, "least_direct_gap_slope_with_log_volume_eV": 1.23, "hydrostatic_bulk_modulus_GPa": 47.1}, "structure": {"cell": {"a": 3.798, "c": 5.334}, "sites": [["Ca", "2c", "1/3", "2/3", 0.25], ["H", "2a", 0, 0, 0], ["H", "2d", "1/3", "2/3", 0.75]], "relaxed_in": "r²SCAN", "starting_structure": "a calculated one from the Materials Project"}, "ground_state": {"method": "r²SCAN", "program": "dft", "energy_above_hull_meV_per_atom": 61, "band_gap_eV": 1.11, "magnetic_order": "none"}, "notes_on_the_results": {"notes": ["With 2% less and more volume (steps of 0.02 in ln V), and the shape and atoms relaxed, the pressure changes by +0.98 and −0.90 GPa, which is a bulk modulus of 47.1 GPa. Each 1% of volume changes a by 0.20% and c by 0.60%.", "The r²SCAN gap changes by +8 meV when squeezed and by −4 meV when stretched, so dE/d ln V is −0.31 eV and dE/dP is 6.5 meV per GPa. The two sides differ, so that slope is rough.", "The least direct gap changes by −26 meV when squeezed and by +23 meV when stretched, so its dE/d ln V is 1.23 eV and its dE/dP is −26.2 meV per GPa.", "A slope of under 1 eV in the volume is within the method's error, so even its sign is unsure.", "The remaining notes are on the crystal's structure and ground state.", "The crystal's relaxation began in space group Cmcm with 6 atoms in the primitive cell, and ended within 0.03 Å of the higher symmetry of space group P6_3/mmc.", "The crystal lies 61 meV per atom above another structure of this formula, a measured one (COD 4103660) in space group Pnma."]}, "run_times": {"this_property": ["r²SCAN relaxation in a fixed cell, 6 runs (6 atoms, 600 k-points): from 6 s to 8 s (both of those: 1 step) on 4 vCPUs (AMD EPYC), summing to 44 s.", "r²SCAN single point with band energies, 3 runs (6 atoms, 144 k-points): from 5 s to 6 s (both of those: bands at 74 k-points) on 4 vCPUs (AMD EPYC), summing to 16 s.", "Together these used 4.0 vCPU-minutes."]}}